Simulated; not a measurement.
{"formula": "Gd6TcO12", "space_group": "R-3", "property": "refractive index and optical absorption", "method": {"name": "r²SCAN by independent particles, moved to HSE06's gap, without excitons, local fields, phonons or spin–orbit coupling", "program": "dft", "known_error": "We have no test on magnets, and in our tests on 54 other crystals with direct gaps over 1.2 eV, it missed the refractive index measured below the gap by 3% on average."}, "notes": ["The onsets share the error of HSE06's gap. In our one test on a magnet of a 4d or 5d metal HSE06's gap was about 2 eV wider than the measured one, and in 44 magnetic insulators of 3d metals it missed by 0.7 eV on average.", "Coordinates of k are in the reciprocal axes of the conventional cell.", "The remaining notes are on the crystal's structure and ground state.", "r²SCAN can choose the wrong magnetic order, or give one to a crystal that really has none."], "caution": "Some of these results are doubtful; see the notes after them.", "values": {"refractive_index_at_long_wavelengths": 2.23, "electronic_permittivity": 4.97, "refractive_index_at_589_nm": 2.32, "refractive_index_at_589_nm_by_polarisation": {"across c": 2.33, "along c": 2.29}, "birefringence_at_long_wavelengths": 0.055, "birefringence_at_589_nm": 0.042, "abbe_number": null, "onset_of_direct_absorption_at_1_per_μm_eV": 1.7, "onset_above_band_gap_eV": 0.08, "onset_of_direct_absorption_at_10_per_μm_eV": 3.09, "direct_absorption_at_589_nm_per_μm": 0, "efficiency_of_an_ideal_solar_cell_0.5_μm_thick_by_direct_absorption_percent": 14.8}, "structure": {"cell": {"a": 9.878, "c": 9.459}, "sites": [["Gd", "18f", 0.0448, 0.2561, 0.6455], ["Tc", "3a", 0, 0, 0], ["O", "18f", 0.0346, 0.2247, 0.4018], ["O", "18f", 0.04, 0.1823, 0.8908]], "relaxed_in": "r²SCAN", "starting_structure": "a guess, made by putting other elements into another crystal's structure, and relaxing or resizing it with learned potentials"}, "ground_state": {"method": "r²SCAN", "program": "dft", "energy_above_hull_meV_per_atom": 7, "magnetic_order": "ferrimagnetic", "kind_of_order_is_decided_in_this_method": false}, "notes_on_the_results": {"notes": ["Every transition is moved up by 1.27 eV, which makes the least direct gap 1.62 eV, as in HSE06. That is also its band gap.", "The transition across r²SCAN's least direct gap, at the zone-boundary point k = (0.5, 0, 0.5), is forbidden or nearly so: its Kane energy 2|p|²/m is under 0.01 eV. No transition at that point up to 3.0 eV higher has a mean Kane energy of 1 eV.", "The polarisations' onsets lie close together: their spread, from where one reaches 1 per μm to where all do, is 0.02 eV.", "Up to 9 eV, the mean ε₂, smoothed by 0.1 eV, has peaks of 0.53 at 1.8 eV, 3.9 at 3.7 eV and 4.7 at 8.0 eV.", "The mean index rises by 0.2666 from 656 to 486 nm, for an Abbe number of 4.9, which doesn't count, since the crystal absorbs at or near those wavelengths.", "Sunlight (AM1.5G) offers 24.9 mA/cm² above the band gap of 1.62 eV, of which a film 500 nm thick on a mirror, with no reflection at its front, absorbs 12.3. With only the radiative loss of a perfect absorber with that gap, a film's efficiency would be 14.8%. That is as uncertain as the absorption near the edge.", "The shift exceeds the gap that it corrects, so the strength of the absorption near the edge is uncertain. Where that absorption is strong, the index is uncertain too, even at long wavelengths. In a magnet one shift for all transitions is crude, and those within an ion's own shell, which colour many such crystals, are missing. r²SCAN misplaces the f levels of Gd, so the transitions from or to them are unreliable.", "HSE06 can hold up moments and open a false gap in a compound of a 4d or 5d metal that is really a metal, as many ruthenates and molybdates are.", "The remaining notes are on the crystal's structure and ground state.", "The magnetic order is undecided, since the lowest states are too close to rank with confidence.", "Without a U, the gap in r²SCAN of a compound with moments on an open d shell can be several times too narrow."]}, "run_times": {"this_property": ["HSE06 single point with band energies (19 atoms, 54 k-points, bands at 2 k-points, spin-polarised): 3.8 min on 16 vCPUs (Intel Xeon).", "r²SCAN single point with independent-particle optics (19 atoms, 160 k-points, 233 bands, k·p interpolation between the k-points, spin-polarised): 2.9 min on 16 vCPUs (Intel Xeon).", "r²SCAN single point with independent-particle optics (19 atoms, 160 k-points, 1 k-point for the optics, 100 empty bands, spin-polarised): 1.7 min on 16 vCPUs (Intel Xeon).", "Together these used 2.2 vCPU-hours."]}}